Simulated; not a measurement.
{"formula": "La2NiRuO6", "space_group": "P2_1/c", "property": "pair of antisites", "of": {"defect": "Ni and Ru on each other's sites", "charge": 0}, "method": {"name": "r²SCAN+U (U = 2.4 eV on Ni) supercell, relaxed in a fixed cell", "program": "dft", "known_error": "It wasn't checked against measurement; in our tests larger cells changed it by up to 0.52 eV, and may change it by more where the two atoms aren't neighbours or leave their sites."}, "notes": ["Two nearby atoms of unlike elements, from among La, Ni and Ru, were exchanged in a ferrimagnetic supercell of 80 atoms that repeats every 11.2 Å, and all atoms were relaxed in the fixed cell.", "Only the neutral defect was calculated, though in a crystal with a gap a charged one may cost less.", "The remaining notes are on the crystal's structure and ground state.", "r²SCAN+U can choose the wrong magnetic order, or give one to a crystal that really has none."], "caution": "Some of these results are doubtful; see the notes after them.", "structure": {"cell": {"a": 5.594, "b": 5.587, "c": 9.653, "beta": 125.23}, "sites": [["La", "4e", 0.2595, 0.0514, 0.7511], ["Ni", "2a", 0, 0, 0], ["Ru", "2d", 0.5, 0, 0.5], ["O", "4e", 0.1688, 0.0083, 0.2534], ["O", "4e", 0.2498, 0.6993, 0.0412], ["O", "4e", 0.3441, 0.2113, 0.0482]], "relaxed_in": "r²SCAN+U (U = 2.4 eV on Ni)", "starting_structure": "a measured one from the Crystallography Open Database"}, "values": {"energy_to_exchange_two_nearby_atoms_eV": 0.44}, "ground_state": {"method": "r²SCAN+U", "program": "dft", "energy_above_hull_meV_per_atom": 0, "magnetic_order": "ferrimagnetic"}, "notes_on_the_results": {"notes": ["The cheapest pair is Ni–Ru (3.95 Å), whose exchange takes 0.44 eV.", "The mean distance to the atoms that were nearest to each site goes from 2.06 to 2.01 Å with Ru on Ni's site (6 O) and from 2.00 to 2.06 Å with Ni on Ru's site (6 O).", "The exchanged atoms' moments: Ru +0.9 μB, against +1.1 on its own site; Ni +1.6 μB, against −1.7 on its own site. Each is counted in a sphere whose size follows the atom's shortest bond, so part of a change can come from that. It has a net moment of 4.00 μB. The crystal's gap in r²SCAN+U is 0.26 eV, and the swap leaves no level deep in it, and no free electrons or holes.", "With a U, electrons can settle in several states. Those beside the swap weren't fully searched, and no start moved an electron between atoms, so a lower state may have been missed.", "A learned potential (PET-OMat) gave DFT its first guesses, and found no other low minimum by pushing the atoms around this pair, leaving aside any in which it goes back. Also relaxed: Ni–Ru (3.94 Å), 0.02 eV higher. Further pairs were relaxed only with that potential, which puts La–Ni (3.19 Å), La–Ni (3.46 Å), La–Ni (3.40 Å) and 5 more higher, though it can misrank them.", "The remaining notes are on the crystal's structure and ground state.", "Against the structure on which the magnetic orders were first compared, the lowest one's relaxation shifts atoms by up to 0.05 Å.", "The crystal has moments on Ru, which has no U, and in our tests on such compounds so narrow a gap in r²SCAN+U was typically a seventh of HSE06's.", "The ground state leaves out spin–orbit coupling, which is strong on Ru, and can change or remove the moments, and with them the order and any gap."]}, "run_times": {"this_property": ["The learned potential PET-OMat, relaxations of a supercell with an antisite pair (80 atoms, 10 defect positions): 42 s on 16 vCPUs (AMD EPYC).", "r²SCAN+U relaxation in a fixed cell, 5 runs (80 atoms, 2×2×2 k-mesh, spin-polarised): from 86 s (6 steps) to 3.5 min (7 steps) on 16 vCPUs, summing to 11 min.", "r²SCAN+U single point, 7 runs (spin-polarised): from 23 s (20 atoms, 192 k-points) to 11 min (80 atoms, 48 k-points) on 16 vCPUs, summing to 28 min.", "r²SCAN+U single point (20 atoms, 32 k-points, spin-polarised): 27 s on 4 vCPUs (Intel Xeon).", "Together these used 11 vCPU-hours.", "Its runs, timed or not, include those on the perfect crystal."]}}